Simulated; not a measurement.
{"formula": "Sr2PrCu2GaO7", "space_group": "Ima2", "property": "relaxed structure and formation energy", "method": {"name": "r²SCAN", "program": "our DFT code", "known_error": "On compounds of trivalent lanthanides with 4f in the core in our tests, it missed measured volumes by 1.5% and five formation enthalpies by 0.1 eV per atom on average. Its competing phases and elements may have used any of our builds. Put on one zero, their energies agreed within 0.13 meV per atom in nine of ten, but about one magnetic run in fifty ended in another state."}, "notes": ["A learned potential took the relaxation's first steps, and DFT finished it. No distortion of lower symmetry was looked for, except any that an order of spins or orbitals brings, so the crystal may be unstable against one.", "The hull is built from a list of measured and predicted phases of these elements, in the same method. Most of those were relaxed by a learned potential and then loosely by DFT, which in a few left the potential's cell as it was.", "A label such as O1 counts that element's sites, in the structure's order.", "Our list of phases has no other structure of this formula, so none was compared.", "Pr is calculated as trivalent, with its 4f electrons held in the core, so their moment and levels are left out. Its PAW file is pslibrary's, regenerated with an added f projector that was set by agreement with VASP.", "Holding 4f in the core leaves false steps in formation energy from one lanthanide to the next. In our tests against measurement, and relative to La₂O₃, the sesquioxides in plain r²SCAN are bound too weakly by 0.4 eV for each Pr, 0.25 for Nd and 0.1 for Sm, and too strongly by up to 0.1 for Tb to Er and 0.2 for Tm. Gd's and Lu's, with 4f in the valence, are 0.15 and 0.2 too weak on that scale. The steps are smaller in alloys. The energy above the hull mostly cancels these steps. A frozen 4f shell overstates the lanthanides' contraction. In our r²SCAN tests against measured cells, insulators' volumes were typically 2% too large with Pr or Nd and 1 to 2% too small with Dy to Tm, against 0.5% too large with Y, La or Lu. Pr's filled 4f level can really lie above the anions' bands, and narrow the gap greatly. Pr₂O₃'s measured optical gap is 3.9 eV (quoted by Boust et al., arXiv:2110.00400), while in our test HSE06 gave 5.3 with Pr's 4f shell frozen.", "r²SCAN can choose the wrong magnetic order, or give one to a crystal that really has none."], "caution": "Some of these results are doubtful; see the notes after them.", "values": {"formation_energy_eV_per_atom": -2.315, "energy_above_hull_meV_per_atom": 0, "band_gap_eV": 0.42, "gap_is_direct": false, "least_direct_gap_eV": 1.0, "density_g_per_cm3": 5.96, "volume_Å3_per_atom": 13.39, "magnetic_order_without_4f_moments": "antiferromagnetic", "kind_of_order_is_decided_in_this_method": true, "net_moment_without_4f_moments_μB_per_formula_unit": 0.0, "dimensions_of_bonding": 3, "is_polar": true, "nearest_neighbours_Å": {"Ga–O": 1.83, "Cu–O": 1.94, "Sr–O": 2.47, "Pr–O": 2.48}, "neighbours": {"Sr": "9 O at 2.47 to 3.19 Å [1 more O at 3.75 Å]", "Pr": "8 O (2 at 2.48, 2 at 2.49 and 4 at 2.52 Å) [PrO₈ cube]", "Cu": "5 O (4 at 1.94 to 1.96 and 1 at 2.34 Å) [CuO₅ square pyramid]", "Ga": "4 O (2 at 1.83, 1 at 1.89 and 1 at 1.90 Å) [GaO₄ tetrahedron, angles 104 to 132°]", "O1": "2 Ga at 1.89 and 1.90 Å (126° apart) and 2 Sr at 2.47 Å", "O2 and O3": "2 Cu at 1.94 to 1.96 Å (167 to 170° apart), 2 Pr at 2.48 to 2.52 Å and 2 Sr at 2.72 to 2.79 Å", "O4": "1 Ga at 1.83 Å, 1 Cu at 2.34 Å and 4 Sr at 2.49 to 3.19 Å"}, "shortest_distances_of_other_pairs_Å": {"Sr–Cu": 3.21, "Pr–Cu": 3.24, "Sr–Ga": 3.35, "Ga–Ga": 3.37, "Sr–Pr": 3.53, "Cu–Cu": 3.54, "Sr–Sr": 3.75, "Pr–Pr": 3.89}, "lowest_mixture_of_other_formulas": [{"formula": "SrCuO2", "space_group": "Cmcm", "share_of_atoms": 0.538, "formation_energy_eV_per_atom": -1.941, "structure_is_from": "the Materials Project"}, {"formula": "SrPrGa3O7", "space_group": "Cmm2", "share_of_atoms": 0.231, "formation_energy_eV_per_atom": -2.655, "structure_is_from": "the Materials Project"}, {"formula": "Pr3GaO6", "space_group": "Cmc2_1", "share_of_atoms": 0.192, "formation_energy_eV_per_atom": -3.246, "structure_is_from": "the Materials Project"}, {"formula": "CuO", "space_group": "C2/c", "share_of_atoms": 0.038, "formation_energy_eV_per_atom": -0.771, "structure_is_from": "the Materials Project"}], "energy_above_that_mixture_meV_per_atom": -4}, "structure": {"cell": {"a": 23.065, "b": 5.551, "c": 5.438}, "sites": [["Sr", "8c", 0.1528, 0.0178, 0], ["Pr", "4a", 0, 0, 0.0035], ["Cu", "8c", 0.0768, 0.5011, 0.0039], ["Ga", "4b", 0.25, 0.5707, 0.9645], ["O", "4b", 0.25, 0.6247, 0.6198], ["O", "8c", 0.0671, 0.2481, 0.2525], ["O", "8c", 0.0696, 0.7503, 0.7545], ["O", "8c", 0.1774, 0.0468, 0.5282]], "relaxed_in": "r²SCAN", "before_relaxation": {"source": "a calculated one from the Materials Project", "space_group": "Ima2", "cell": {"a": 23.146, "b": 5.541, "c": 5.428}, "sites": [["Sr", "8c", 0.1527, 0.017, 0], ["Pr", "4a", 0, 0, 0.0022], ["Cu", "8c", 0.0766, 0.5009, 0.0028], ["Ga", "4b", 0.25, 0.57, 0.9652], ["O", "4b", 0.25, 0.6227, 0.6187], ["O", "8c", 0.0668, 0.2484, 0.2517], ["O", "8c", 0.0691, 0.7498, 0.7528], ["O", "8c", 0.1772, 0.0457, 0.5292]]}}, "notes_on_the_results": {"notes": ["Through its 9 O, Sr shares faces with 4 Sr, 1 Pr and 4 Cu, edges with 2 Ga, and corners with 5 Sr, 4 Pr and 2 Ga. Through its 8 O, Pr shares faces with 2 Sr, edges with 4 Pr and 8 Cu, and corners with 8 Sr. Through its 5 O, Cu shares faces with 4 Sr, edges with 4 Pr, and corners with 4 Cu (Cu–O–Cu 167 to 170°) and 1 Ga. Through its 4 O, Ga shares edges with 4 Sr, and corners with 4 Sr, 2 Cu and 2 Ga (Ga–O–Ga 126°).", "The formation energy is relative to fcc Sr (ferromagnetic in r²SCAN, unlike the real metal; the moments lower that metal by about 8 meV per Sr atom), double hcp Pr, fcc Cu, α-Ga and O₂ molecules.", "The relaxed crystal is itself among the listed phases, one from the Materials Project, and the Materials Project or the COD lists a sample in its space group.", "The band gap is indirect, from the zone-boundary point k = (0.5, 0.5, 0) to the zone-boundary point k = (0, 0.5, 0.5). The least direct gap lies at the zone-boundary point k = (0, 0.5, 0.5). Here k is in the reciprocal axes of the conventional cell.", "Without a U, the gap in r²SCAN of a compound with moments on an open d shell can be several times too narrow."]}, "run_times": {"relaxation_and_ground_state": ["The learned potential PET-OMat, first guess at the structure, which DFT may not use (26 atoms): 8 s on 4 vCPUs (AMD EPYC).", "Our DFT code, r²SCAN single point, 4 runs (26 atoms): from 40 s (72 k-points, light settings) to 96 s (25 k-points, spin-polarised) on 4 vCPUs (AMD EPYC), summing to 4.5 min.", "Our DFT code, r²SCAN single point, 15 runs (spin-polarised): from 27 s (26 atoms, 72 k-points, light settings) to 1.8 min (26 atoms, 243 k-points) on 16 vCPUs (AMD EPYC), summing to 15 min.", "Our DFT code, r²SCAN relaxation, 4 runs (26 atoms, spin-polarised): from 61 s (64 k-points, 5 steps) to 97 s (147 k-points, 7 steps) on 16 vCPUs (AMD EPYC), summing to 5.1 min.", "Our DFT code, r²SCAN single point (26 atoms, 72 k-points, spin-polarised, light settings): 5.8 min on 16 vCPUs (AMD EPYC).", "Our DFT code, r²SCAN single point with band energies, 2 runs (26 atoms, 147 k-points, spin-polarised): 1.9 min (bands at 124 k-points) and 2.0 min (bands at 89 k-points) on 16 vCPUs (AMD EPYC).", "Together these used 8.2 vCPU-hours."]}}